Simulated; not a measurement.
{"formula": "Sc4Rh2Pt3", "space_group": "C2/m", "property": "orbital make-up of the electronic states", "method": {"name": "r²SCAN, with Löwdin's projections of the states", "program": "our DFT code", "known_error": "In our tests on 61 crystals, our DFT code and VASP agreed within 0.05 eV on a centre and 1 point on a share nine times in ten, but another choice of orbitals often changes a share by 10 to 60% of itself, and typically moves a centre by 0.1 eV, or by 0.3 for an early metal's d and 0.7 for a metal's p."}, "notes": ["Our DFT code projects the states on free atoms' orbitals, made orthogonal by Löwdin's method, and our own script averages over energy, so counts and shares are approximate.", "A shell's centre is the mean energy of the middle 80% of its filled states, over all its element's atoms, and its marks are the means around their 10% and 90% points. Its count includes its share of the bonds, so a formally empty shell has one too.", "Energies are from the Fermi level, and states are counted down to −12 eV, or −17 for Sc 3d. A shell may have gaps between its marks, so its centre is a mean and needn't be a level. Weight in a distant band can pull a mark far out, and the centre too.", "Densities of states are of both spins, and are converged to about 5%, except beside narrow peaks and in dips. Those at the Fermi level are averaged over about 0.1 eV, so beside a steep edge they take in its tail.", "The rest of the states lies in shells that aren't named, such as most elements' outer s, or in no orbital, as between the atoms. Most metals' empty p shells aren't projected on, so their neighbours' counts and shares take in part of that weight.", "The d shell of Sc is wide enough to take in part of the neighbours' states, so its weight in the filled states and at the Fermi level can be too high.", "These states are calculated without spin–orbit coupling, which would split Pt 5d."], "structure": {"cell": {"a": 8.558, "b": 4.161, "c": 8.609, "beta": 97.83}, "sites": [["Sc", "4i", 0.0337, 0, 0.337], ["Sc", "4i", 0.3387, 0, 0.1143], ["Rh", "4i", 0.3198, 0, 0.7851], ["Pt", "2a", 0, 0, 0], ["Pt", "4i", 0.343, 0, 0.4307]], "relaxed_in": "r²SCAN", "starting_structure": "a calculated one from the Alexandria database"}, "values": {"filled_shells": {"Sc 3d": {"electrons_per_atom": 1.8, "centre_eV": -2.68, "lower_mark_eV": -4.8, "upper_mark_eV": -0.4}, "Rh 4d": {"electrons_per_atom": 8.5, "centre_eV": -2.41, "lower_mark_eV": -4.2, "upper_mark_eV": -1.2}, "Pt 5d": {"electrons_per_atom": 9.0, "centre_eV": -3.49, "lower_mark_eV": -4.7, "upper_mark_eV": -1.6}}, "states_at_the_fermi_level_per_eV_per_atom": 0.4, "mean_states_per_eV_per_atom_in_ranges_from_the_fermi_level": {"−1.5 to 0 eV": 0.63, "−0.3 to 0 eV": 0.55, "0 to 0.3 eV": 0.38, "0 to 1.5 eV": 0.58}, "shares_at_the_fermi_level_percent": {"Sc 3d": 43, "Rh 4d": 16, "Pt 5d": 13, "the rest": 28}, "states_at_the_fermi_level_per_eV_per_atom_of_its_element": {"Sc 3d": 0.39, "Rh 4d": 0.28, "Pt 5d": 0.16}}, "ground_state": {"method": "r²SCAN", "program": "our DFT code", "energy_above_hull_meV_per_atom": 86, "magnetic_order": "none"}, "notes_on_the_results": {"notes": ["Within 1.5 eV of the Fermi level the density of states, per eV and atom and averaged over about 0.1 eV, is highest (1.43) at the lower end of that range. Within 1.5 eV of the Fermi level it is lowest (0.31) at −0.85 eV."]}, "run_times": {"this_property": ["Our DFT code, r²SCAN single point with density of states (9 atoms, 400 k-points, 2,592-point k-mesh for the density of states): 37 s on 16 vCPUs (AMD EPYC)."]}}